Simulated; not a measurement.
{"formula": "PdSi", "space_group": "Pnma", "property": "dilute substitutional solute", "of": {"solute": "Sr"}, "method": {"name": "r²SCAN supercell, relaxed in a fixed cell and corrected for its strain", "program": "dft", "known_error": "In pure non-magnetic metals, plain r²SCAN missed 22 measured heats of solution by 0.13 eV on average and up to 0.5, 32 changes of volume by 0.6 Å³ and up to 3.8, with transition metals' the worst, and 18 bindings with a vacancy by 0.07 eV and up to 0.2, and all three heats at saturation were 0.3 to 0.7 eV too high; no compound was checked."}, "notes": ["One atom of Sr took the place of one of Si or Pd in a supercell of 64 atoms that repeats every 10.8 Å, and the atoms were relaxed in the fixed cell. Each of two unlike sites was calculated."], "values": {"replaces": "Si", "heat_of_solution_from_its_element_eV": 1.15, "chemical_potential_of_the_replaced_atom_for_that_heat_from_its_element_eV": 0.0, "heat_of_solution_at_saturation_eV": 3.15, "change_of_volume_Å3_per_solute_atom": 17.2}, "structure": {"cell": {"a": 5.582, "b": 3.451, "c": 6.132}, "sites": [["Pd", "4c", 0.0029, 0.25, 0.1912], ["Si", "4c", 0.1761, 0.25, 0.5723]], "relaxed_in": "r²SCAN", "starting_structure": "a measured one from the Crystallography Open Database"}, "ground_state": {"method": "r²SCAN", "program": "dft", "energy_above_hull_meV_per_atom": 2, "magnetic_order": "none"}, "notes_on_the_results": {"notes": ["Its heat of solution on Si is 1.15 eV, counted from fcc Sr (space group Fm-3m, ferromagnetic in r²SCAN, unlike the real metal; the moments lower that metal by about 8 meV per Sr atom). That is for the growth of the host that favours the solute most, with a chemical potential, counted from the element at 0 K, of 0.00 eV for Si, in equilibrium with elemental Si. The heat would be 3.03 eV on Pd, in the growth that favours each. At saturation the heat on Si is 3.15 eV, with chemical potentials, counted from the elements at 0 K, of −2.00 eV for Sr and 0.00 eV for Si, in equilibrium with elemental Si, solid Pd₂Si from the Materials Project and solid SrPd₆Si₆ from the Materials Project. The higher the heat at saturation, the less dissolves.", "With the Sr on Si, relaxing moves the nearest atoms: 6 Pd by 0.08 to 0.44 Å outwards; 2 Si by 0.13 Å outwards. The Sr ends 0.34 Å off the site, and as nearest neighbours has 6 Pd at 2.72 to 2.91 Å and 2 Si at 3.00 Å. By the cell's stress and the host's bulk modulus, each atom of Sr would swell the crystal by 17.2 Å³, or 116% of a mean atom's volume. For the fixed cell's strain, 0.11 eV has been taken off its energy there. For a large misfit, larger cells changed the heats by up to 0.2 eV in our three tests, and may change them by more. This state has no moments, and no run started with one on the solute.", "On Pd the Sr would change the volume by +19.5 Å³, and has 6 Si at 2.73 to 2.88 Å and 4 Pd at 2.88 to 3.20 Å.", "No site between the atoms was calculated. Each cell was relaxed again after the Sr had been pushed 0.3 Å off its place, so that no symmetry could hold it. That gained no more than 0.02 eV. A lower form may still have been missed. Zero-point motion and the entropy of vibrations are left out."]}, "run_times": {"this_property": ["Choice of a supercell: 3 s on 16 vCPUs (AMD EPYC).", "r²SCAN single point (8 atoms, 1,536 k-points): 10 s on 16 vCPUs (AMD EPYC).", "r²SCAN single point, 6 runs: from 9 s (8 atoms, 1,536 k-points) to 3.6 min (64 atoms, 192 k-points) on 16 vCPUs (AMD EPYC), summing to 9.0 min.", "r²SCAN relaxation in a fixed cell, 6 runs (64 atoms, 16 k-points): from 32 s (4 steps) to 63 s (6 steps) on 16 vCPUs (AMD EPYC), summing to 5.0 min.", "Together these used 3.8 vCPU-hours.", "Its runs, timed or not, include those on the perfect crystal, but not any shared ones behind its elements' energies and its competing phases."]}}